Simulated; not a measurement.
{"formula": "Fe2C", "space_group": "Pnnm", "property": "band gap", "method": {"name": "HSE06, without phonons or spin–orbit coupling", "program": "dft", "known_error": "In our tests HSE06 closed several narrow gaps, of up to 0.3 eV, and an optical one of 0.75 eV. A zero can also be false where the real crystal has a lower symmetry."}, "notes": ["The remaining notes are on the crystal's structure and ground state.", "r²SCAN puts the magnetic metals Cr, Fe and Co too low in energy beside many of their compounds, so one that has been made can seem unstable, most of all where that element is among its competing phases.", "r²SCAN can give a metal moments that are too large, or that the real one lacks, and can choose the wrong order."], "caution": "The crystal's structure or ground state is in some doubt; see the notes after the results.", "values": {"band_gap_eV": 0.0}, "structure": {"cell": {"a": 4.215, "b": 4.815, "c": 2.798}, "sites": [["Fe", "4g", 0.2492, 0.3419, 0], ["C", "2a", 0, 0, 0]], "relaxed_in": "r²SCAN", "starting_structure": "a calculated one from the Materials Project"}, "ground_state": {"method": "r²SCAN", "program": "dft", "energy_above_hull_meV_per_atom": 199, "band_gap_eV": 0.0, "magnetic_order": "ferromagnetic", "kind_of_order_is_decided_in_this_method": false}, "notes_on_the_results": {"notes": ["Neither spin has a gap at the Fermi level in HSE06.", "The remaining notes are on the crystal's structure and ground state.", "The magnetic order is undecided, since the lowest states are too close to rank with confidence."]}, "run_times": {"this_property": ["HSE06 single point with band energies (6 atoms, 350 k-points, bands at 9 k-points, spin-polarised): 3.9 min on 16 vCPUs (AMD EPYC).", "HSE06 single point (6 atoms, 350 k-points, spin-polarised): 95 s on 16 vCPUs (AMD EPYC).", "Together these used 87 vCPU-minutes."]}}